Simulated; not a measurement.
{"material": "amorphous Nb₃₉Hf₃₃Zr₂₈ oxide", "nominal_atomic_percent": {"Hf": 10.33, "Nb": 12.21, "O": 68.7, "Zr": 8.76}, "how_its_cells_were_made": "The learned potential PET-MAD-S 1.6 cooled 6 melts of about 98 atoms (starting temperature 4000 to 4400 K) at 88 to 97 K/ps, with its pressure corrected to DFT's, to 45% of their starting temperature, and then to 300 K in a few ps. VASP, in r²SCAN+rVV10 without spin, then relaxed each glass's atoms and volume at 0 K. Springs kept the hot anions from pairing. So fast a quench leaves more disorder than a real glass has, and the composition may really crystallise or unmix.", "cells": 6, "density": {"method": "The volume that VASP's r²SCAN+rVV10 gave after the learned potential's quench.", "known_error": "It was 4% from the measured density (root mean square) in 45 oxide glasses and dense films.", "g_per_cm3": 6.3}, "thermal_conductivity": {"method": "Calculated by the harmonic theory of Allen and Feldman, in r²SCAN+rVV10 without spin, by our plane-wave PAW DFT code. That relaxed each cell's atoms again at its volume, to 0.003 eV/Å, and found its force constants by perturbation theory, at 500 eV and Γ. They were interpolated to 4×4×4 wavevectors, with the long-ranged forces of the Born charges. A mode's diffusivity sums its couplings to the others by the heat flux, and we gave that sum's delta function a Gaussian's standard deviation of 1.1 to 1.2 meV, which is four spacings of the lower half of the modes. The modes have Bose–Einstein statistics, and the structure is frozen at every temperature. Anharmonicity, the long free paths of sound waves, any electrons' heat and a film's interfaces are left out.", "known_error": "It usually reads low, and it failed its check on films. For about 55 bulk oxide glasses at room temperature, it gave a median 0.8 of the measured value, and 0.65 to 1.1 for eight in ten. About a quarter of those were measured as diffusivities, which we multiplied by our own heat capacities. For 19 oxide and nitride films the median was 0.8 too, but that range was 0.5 to 1.6, and it predicted the changes between one laboratory's films no better than assuming none. In–Zn and In–Ga–Zn oxides read 0.45 to 0.75, and no oxide of Hf or Zr could be checked. Other temperatures are nearly unchecked, and the cold values can be much lower still, as Si₃N₄'s was at 100 K.", "numerical_tests": "In tests on three to fourteen oxide cells each, other k-points, a higher cutoff or HSE06 moved the value at 300 K by under 2%. Twice the atoms moved Al₂O₃'s by 2%, and SiO₂'s by −1 ± 8%. VASP's force constants, with our own sum, agreed within 3% in two cells.", "cautions": ["Some of these results are doubtful; see the notes after them."], "at_300_k_w_per_m_k": 0.864, "its_standard_error_over_the_cells": 0.02, "by_cell_at_300_k_w_per_m_k": {"1": 0.935, "2": 0.881, "3": 0.883, "4": 0.751, "5": 0.858, "6": 0.876}, "thermal_diffusivity_at_300_k_mm2_per_s": 0.359, "by_temperature_w_per_m_k": {"100 K": 0.413, "150 K": 0.58, "200 K": 0.705, "250 K": 0.797, "300 K": 0.864, "400 K": 0.95, "500 K": 0.999, "600 K": 1.03}, "notes_on_the_results": {"cautions": ["In cells 1 and 5, some interpolated modes away from Γ are imaginary, and are left out."]}}, "minimum_thermal_conductivity": {"method": "Cahill and Pohl's formula, for comparison, with the speeds of sound from Voigt's averages of VASP's r²SCAN+rVV10 elastic constants. For those a learned potential proposed how the ions follow a strain.", "known_error": "For about 75 oxides and nitrides, the value at 300 K was a median 1.0 times the measured one, and 0.7 to 1.6 for eight in ten. Such cells' Young's moduli average about a fifth under the measured ones, so the speeds are probably a tenth low.", "longitudinal_and_transverse_speeds_km_per_s": [5.0, 2.74], "at_300_k_w_per_m_k": 0.95, "at_high_temperature_w_per_m_k": 1.1}, "thermodynamics": {"method": "Our harmonic sums over the same r²SCAN+rVV10 modes of our DFT code, at constant volume.", "known_error": "They weren't checked against measurements. They leave out anharmonicity, expansion, the glass transition and the configurational entropy.", "heat_capacity_j_per_g_k": {"100 K": 0.154, "150 K": 0.235, "200 K": 0.299, "250 K": 0.347, "300 K": 0.382, "400 K": 0.427, "500 K": 0.453, "600 K": 0.469}, "vibrational_entropy_at_300_k_j_per_k_and_mole_of_atoms": 19.2, "zero_point_energy_mev_per_atom": 70.1}, "vibrations": {"method": "Our sums over the same harmonic r²SCAN+rVV10 modes and Allen–Feldman diffusivities of our DFT code, with the cells pooled. A participation ratio is 1 where all atoms share a mode's energy equally.", "known_error": "They weren't checked against measurements. In four cells of various glasses, VASP's wavenumbers agreed within about 5 cm⁻¹ (root mean square). So small a cell describes the lowest band poorly, and overstates a localised mode's participation ratio.", "columns": ["per cent of the modes", "their mean diffusivity in mm²/s", "per cent of the conductivity at 300 K", "their mean participation ratio at Γ", "per cent of the infrared intensity at Γ, by the Born charges of every cell"], "by_wavenumber_per_cm": {"0 to 50": [1.5, 0.97, 5.3, 0.21, 0.1], "50 to 100": [6.6, 0.539, 13.0, 0.25, 0.7], "100 to 150": [9.0, 0.427, 13.9, 0.3, 1.8], "150 to 200": [9.0, 0.378, 11.9, 0.39, 3.4], "200 to 250": [8.8, 0.338, 10.1, 0.4, 5.3], "250 to 300": [8.4, 0.301, 8.2, 0.41, 8.3], "300 to 350": [7.5, 0.285, 6.5, 0.41, 11.6], "350 to 400": [7.1, 0.287, 5.9, 0.38, 11.4], "400 to 450": [7.1, 0.291, 5.5, 0.37, 11.2], "450 to 500": [6.7, 0.289, 4.7, 0.33, 10.4], "500 to 550": [5.9, 0.298, 4.0, 0.31, 8.7], "550 to 600": [5.0, 0.304, 3.1, 0.28, 7.1], "600 to 650": [4.4, 0.297, 2.4, 0.26, 6.4], "650 to 700": [3.0, 0.34, 1.7, 0.27, 4.4], "700 to 750": [2.8, 0.376, 1.5, 0.27, 2.5], "750 to 800": [2.6, 0.341, 1.2, 0.23, 2.7], "800 to 850": [2.4, 0.243, 0.7, 0.15, 2.0], "850 to 900": [1.5, 0.174, 0.3, 0.08, 1.3], "900 to 950": [0.9, 0.093, 0.1, 0.06, 0.9]}}, "dielectric_response": {"method": "Perturbation theory in r²SCAN+rVV10 by our DFT code, on a shifted 2×2×2 mesh, with the ions' part from the harmonic modes at Γ. One soft mode can dominate that part in a cell, so these are medians over every cell.", "known_error": "These weren't themselves checked against measurements. In 356 oxide cells both constants were a median 2% above those of a method in VASP, whose static constant erred by about 25% against measured oxides. That one was 1.6 to 1.8 times too high for five of nine films with much La or Zr, and only 0.4 to 0.6 of the four highest measured constants, those of Nb₂O₅, SrTa₂O₆, LaLuO₃ and a bismuth borate.", "electronic_dielectric_constant": 4.72, "static_dielectric_constant": 21.5, "mean_born_charges_e": {"Hf": 5.23, "Nb": 5.93, "O": -2.51, "Zr": 5.35}}, "run_times": ["r²SCAN+rVV10 relaxation, perturbation theory with a field and Allen–Feldman sums in our DFT code, 6 runs (96 to 99 atoms): 595 to 715 s each on 16 vCPUs (AMD EPYC)."]}